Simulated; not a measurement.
{"formula": "PrNi2Sn2", "space_group": "I4/mmm", "property": "electron–phonon coupling and superconductivity", "method": {"name": "An attempt at harmonic phonons and their coupling to the electrons by linear response in r²SCAN, without spin–orbit coupling", "program": "our DFT code", "known_error": "In our tests, several metals that have been made had an imaginary phonon in PBEsol, and of the 48 that didn't, three had one in r²SCAN."}, "notes": ["The remaining notes are on the crystal's structure and ground state.", "A real form can lie above another if it is made at high pressure or temperature. DFT can also misrank two forms, as r²SCAN puts rutile above anatase, and hcp Co above bcc.", "Pr is calculated as trivalent, with its 4f electrons held in the core, so their moment and levels are left out. Its PAW file is pslibrary's, regenerated with an added f projector that was set by agreement with VASP.", "The ground state's values with spin–orbit coupling are our DFT code's without it, plus the changes that VASP finds in r²SCAN, since our DFT code can't add it with our PAW files that hold 4f electrons in the core."], "caution": "The crystal's structure or ground state is in some doubt; see the notes after the results.", "values": {"electron_phonon_coupling_lambda": null, "superconducting_temperature_without_4f_moments_K": null}, "structure": {"cell": {"a": 4.427, "c": 10.414}, "sites": [["Pr", "2a", 0, 0, 0], ["Ni", "4d", 0, 0.5, 0.25], ["Sn", "4e", 0, 0, 0.3616]], "relaxed_in": "r²SCAN", "starting_structure": "a calculated one from the Materials Project"}, "ground_state": {"method": "r²SCAN", "program": "our DFT code", "energy_above_hull_meV_per_atom": 45, "magnetic_order_without_4f_moments": "none"}, "notes_on_the_results": {"notes": ["No value is given. In r²SCAN it has an imaginary harmonic phonon, of 6.1i meV at q = (0, 0, 1) in the reciprocal axes of the cell that is given. The crystal may distort, or be held by its atoms' own motion, or the functional may be wrong. Over the two modes of that frequency, Ni has 59% of the atoms' mean square displacement and Sn 37%. That displacement is 100% in the plane of a and b. Of the mean square motion between Ni and its nearest neighbours (Sn), 1% is along the bonds and the rest across them.", "The remaining notes are on the crystal's structure and ground state.", "The crystal lies 45 meV per atom above another structure of this formula, one built by analogy with a form of NdNi₂Sn₂, in space group P4/nmm."]}, "run_times": {"this_property": ["Our DFT code, r²SCAN single point, 2 runs (5 atoms): 8 s (75 k-points) and 18 s (864 k-points) on 4 vCPUs (Intel Xeon).", "Our DFT code, r²SCAN relaxation (5 atoms, 400 k-points, 5 steps): 25 s on 4 vCPUs (Intel Xeon).", "Our DFT code, r²SCAN DFPT electron–phonon coupling with its ground state, Boltzmann resistivity and Eliashberg equations, stopped early after an imaginary phonon (5 atoms, 432 k-points, 16-point q-mesh): 82 s on 60 vCPUs (Intel Xeon).", "Together these used 85 vCPU-minutes."]}}